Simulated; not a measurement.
{"formula": "TaW3", "space_group": "Fm-3m", "property": "electron–phonon coupling and superconductivity", "method": {"name": "Harmonic phonons and their coupling to the electrons by linear response in PBEsol, with spin–orbit coupling, and then the isotropic Eliashberg equations, with an assumed μ* of 0.13, the conventional value (arXiv:cond-mat/9604124), which we take at the phonons' root mean square energy", "program": "dft", "known_error": "In our tests on 11 heavy superconductors it gave 0.4 to 3.4 times the measured transition temperatures, and typically 0.8 times."}, "notes": ["The mesh of phonons stands for a supercell 13 Å wide. The electrons' smearing of 0.4 eV, with which the phonons were calculated, can hide a weak charge-density wave.", "A transition temperature of zero means that none was found down to 0.1 K.", "It's in PBEsol since the DFT code's linear response in r²SCAN doesn't take spin–orbit coupling."], "caution": "Some of these results are doubtful; see the notes after them.", "structure": {"cell": {"a": 6.39}, "sites": [["Ta", "4a", 0, 0, 0], ["W", "4b", 0.5, 0.5, 0.5], ["W", "8c", 0.25, 0.25, 0.25]], "relaxed_in": "r²SCAN", "starting_structure": "an ordered model of a disordered alloy, made by putting other elements into a structure from the Materials Project or the Crystallography Open Database and relaxing it with the learned potential PET-OMat"}, "values": {"electron_phonon_coupling_lambda": 0.2, "lambda_by_the_element_that_moves": {"Ta": 0.05, "W": 0.15}, "three_lowest_branches_share_of_lambda_percent": 28, "most_strongly_coupled_share_of_the_zone_that_gives_half_of_lambda_percent": 34, "superconducting_temperature_K": 0.0, "superconducting_temperature_at_other_mu_star_K": {"0.10": 0, "0.16": 0}, "superconducting_temperature_anisotropic_K": 0.0, "sommerfeld_coefficient_with_phonon_enhancement_mJ_per_K2_per_mol_of_formula_units": 4.6, "states_of_both_spins_at_fermi_level_per_eV_per_atom": 0.41, "plasma_energy_eV": 6.8, "root_mean_square_fermi_speed_1e6_m_per_s": 0.84, "coupling_weighted_logarithmic_mean_phonon_energy_meV": 18, "coupling_weighted_root_mean_square_phonon_energy_meV": 20, "lambda_times_mean_square_phonon_energy_meV2": 81, "phonon_energy_below_which_half_of_lambda_lies_meV": 20, "highest_phonon_energy_meV": 26}, "ground_state": {"method": "r²SCAN", "program": "dft", "energy_above_hull_meV_per_atom": 6, "magnetic_order": "none"}, "notes_on_the_results": {"notes": ["The values aren't for the structure given, but for the one to which it relaxes again in PBEsol without spin–orbit coupling, where its volume is 1.5% smaller.", "With an eighth of the points on the mesh for the Fermi surface, λ comes out 10% lower. The density of states on the mesh for the Fermi surface is 4% above the converged one, so λ is probably about as much too high. The phonons' own mesh wasn't refined. The phonons were calculated directly at none of the wavevectors that would double the primitive cell, so an instability there could be missed."]}, "run_times": {"this_property": ["PBEsol single point (4 atoms, 5×5×5 k-mesh): 4 s on 4 vCPUs (AMD EPYC).", "PBEsol relaxation, 2 runs (4 atoms, 5 steps): 4 s (8×8×8 k-mesh) and 6 s (15×15×15 k-mesh) on 4 vCPUs (AMD EPYC).", "PBEsol+SOC DFPT electron–phonon coupling with its ground state, Boltzmann resistivity and Eliashberg equations (4 atoms, 9×9×9 k-mesh, 3×3×3 q-mesh, 22×22×22 fine k- and q-mesh): 21 min on 60 vCPUs (Intel Xeon).", "Together these used 21 vCPU-hours."]}}